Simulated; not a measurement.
{"formula": "Ag2Te2O7", "space_group": "Imma", "property": "point defect", "of": {"defect": "O vacancy", "site": ["O", "8h", 0, 0.0837, 0.2826]}, "method": {"name": "r²SCAN supercell at one k-point, searched from several starting structures in PBEsol, corrected for its size, and set against HSE06's band edges", "program": "VASP 6.6.1, with our DFT code for the band edges and the permittivity, and pydefect 0.10.1 for the correction", "known_error": "Seven anion vacancies' levels were 0.6 eV from measured ones on average; formation energies were 0.5 eV off for Schottky and Frenkel pairs, nearly all in halides, and a like calculation of neutral oxygen vacancies was 0.8 eV off; those tests had no host whose gap r²SCAN closes."}, "notes": ["The values leave out spin–orbit coupling.", "The remaining notes are on the crystal's structure and ground state.", "r²SCAN puts Cu's and Ag's filled d levels too high, so such a compound's gap is typically 0.8 to 1.5 eV too narrow, and can close."], "caution": "Some of these results are doubtful; see the notes after them.", "structure": {"cell": {"a": 7.299, "b": 10.229, "c": 7.578}, "sites": [["Ag", "4a", 0, 0, 0], ["Ag", "4c", 0.25, 0.25, 0.25], ["Te", "4b", 0, 0, 0.5], ["Te", "4d", 0.25, 0.25, 0.75], ["O", "4e", 0, 0.25, 0.8394], ["O", "8h", 0, 0.0837, 0.2826], ["O", "16j", 0.2023, 0.1205, 0.5731]], "relaxed_in": "r²SCAN", "starting_structure": "a calculated one from the Materials Project"}, "values": {"stable_charges": null, "transition_levels": null, "formation_energy_with_fermi_level_at_valence_band_top_eV": null, "formation_energy_with_fermi_level_in_mid_gap_eV": null}, "ground_state": {"method": "r²SCAN", "program": "our DFT code", "energy_above_hull_meV_per_atom": 0, "magnetic_order": "none"}, "notes_on_the_results": {"notes": ["Charges from +2 to 0 were calculated, in a supercell of 88 atoms whose images lie 10.5 Å apart. There, at one mean-value k-point, away from Γ, VASP relaxed nine defect structures with PBEsol, and then, with r²SCAN, the best at each charge that the defect held. A relaxation stops, often at its first step in the second functional, once it is predicted to gain under 4 meV more in the first or 8 meV in the second, and that gain is counted. One that runs out of steps may have up to 50 meV left. The size correction (after Kumagai and Oba) uses a static permittivity of 11.9 to 15.7 by axis, from our DFT code's perturbation theory with r²SCAN. That functional gives this crystal next to no gap, so the permittivity is a rough one, from a coarse k-mesh that avoids the points of high symmetry, and with the response to a field in HSE06. Of three sites it is on the one that is lowest at a charge of +2, by 0.70 and 0.89 eV in PBEsol. Its other charges were started only there, and on another site its levels may differ.", "At the supercell's k-point the perfect crystal's gap is only 0.16 eV in r²SCAN, which is too narrow for this study to tell a defect's own levels from the bands'. The numbers below may rest on a band's state, or lack a localised one. So they are printed only as calculated, and, whatever is said below, none counts as a value.", "The band edges are HSE06's, by our DFT code, 0.7 eV apart. Aligned by the mean electrostatic potential, HSE06's valence-band top lies 0.84 eV below r²SCAN's, and its conduction-band bottom 0.15 eV below r²SCAN's, whose bands overlap by 0.03 eV with the supercell's settings. Since its bands meet or nearly do, r²SCAN's edges needn't be the same states as HSE06's, so whatever rests on them is rough. Unless it is said below, a deep level stays put while those edges move, so its depth changes by that edge's shift.", "The defect's levels aren't settled, since the perfect crystal itself gains by the distortion that the defect sets off.", "What follows is what came out all the same, and none of it is settled. Started from the distortion around one of the defect's states, the perfect supercell falls by 0.12 eV in PBEsol, and each state's energy may hold a gain of that kind. As the Fermi level rises through the gap, the defect's charge goes from +1 to 0. (+1/0) isn't settled: at a charge of 0, a further electron may well be held like the one before it, but this method can't show by how much. It isn't known whether the defect can turn negative.", "At a charge of +1, with one unpaired electron and 44% of the atoms' spin on five Ag, its nearest Te (at first 1.86 Å away) moves about 0.1 Å outwards.", "Formation energy, not settled: −0.19 eV with the Fermi level in mid-gap (−0.53 eV at the valence-band top and −0.03 eV or less at the conduction-band bottom), with a chemical potential, counted from the element at 0 K, of −0.46 eV for O, in equilibrium with solid AgTeO₃ from the Materials Project. By these energies the crystal can't form from O₂ at 1000 K and 1 bar (−1.10 eV for O), so the growth that needs the least of that gas is taken, whether or not it is the best. Where the energy is below zero, the defect would form until it had moved the Fermi level.", "These further numbers aren't settled. By r²SCAN's own states, at +1 and 0, (+1/0) lies 0.12 eV inside the conduction band.", "The remaining notes are on the crystal's structure and ground state.", "Spin–orbit coupling takes the ground state's density of states at the Fermi level from 0.09 to 0.04 per eV per atom."]}, "run_times": {"this_property": ["Our DFT code, r²SCAN single point (22 atoms, 45 k-points): 8 s on 4 vCPUs (AMD EPYC).", "Our DFT code, HSE06 single point with band energies, 2 runs (22 atoms, 4×4×4 k-mesh, bands at 4 k-points): 2.8 to 3.4 min each on 16 vCPUs (AMD EPYC).", "Our DFT code, HSE06 single point (22 atoms, 4×4×4 k-mesh): 84 s on 16 vCPUs (AMD EPYC).", "Our DFT code, r²SCAN single point with band energies (22 atoms, 4×4×4 k-mesh, bands at 4 k-points): 18 s on 4 vCPUs (AMD EPYC).", "Our DFT code, r²SCAN DFPT permittivity and Born charges with their ground state, stopped by an error (22 atoms, 3×3×3 k-mesh): 4.1 min on 16 vCPUs (AMD EPYC).", "Our DFT code, HSE06 DFPT permittivity and Born charges with their ground state (22 atoms, 3×3×3 k-mesh): 20 min on 32 vCPUs (AMD EPYC).", "Our DFT code, r²SCAN DFPT Γ-point phonons with their ground state (22 atoms, 3×3×3 k-mesh): 24 min on 16 vCPUs (AMD EPYC).", "pydefect, finite-size charge corrections, 8 runs: 2 to 3 s each on 4 vCPUs, summing to 20 s.", "Its runs, timed or not, include those on the perfect crystal, and any on an element, but not those behind its hull of competing phases."]}}